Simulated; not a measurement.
{"formula": "Ga(IO3)3", "space_group": "P6_3", "property": "point defect", "of": {"defect": "C on O's site", "site": ["O", "6c", 0.127, 0.5498, 0.7894]}, "method": {"name": "r²SCAN supercell at one k-point, searched from several starting structures in PBEsol, corrected for its size, and set against HSE06's band edges", "program": "VASP 6.6.1, with our DFT code for the band edges and the permittivity, and pydefect 0.10.1 for the correction", "known_error": "Twenty-four acceptors' levels were 0.26 eV from measured ones on average, and mostly too deep; formation energies were 0.5 eV off for Schottky and Frenkel pairs, nearly all in halides, and a like calculation of neutral oxygen vacancies was 0.8 eV off."}, "notes": ["The band edges are HSE06's, by our DFT code, 4.9 eV apart. Aligned by the mean electrostatic potential, HSE06's valence-band top lies 0.66 eV below r²SCAN's, and its conduction-band bottom 0.31 eV above r²SCAN's, whose gap is 3.93 eV with the supercell's settings. These values leave out spin–orbit coupling, which narrows the ground state's gap by 0.06 eV. Unless it is said below, a deep level stays put while those edges move, so its depth changes by that edge's shift.", "The remaining notes are on the crystal's structure and ground state.", "The gap in r²SCAN is typically 20 to 30% too narrow, by our tests."], "caution": "Some of these results are doubtful; see the notes after them.", "values": {"stable_charges": null, "transition_levels": null, "formation_energy_with_fermi_level_at_valence_band_top_eV": null, "formation_energy_with_fermi_level_in_mid_gap_eV": null}, "structure": {"cell": {"a": 9.128, "c": 5.308}, "sites": [["Ga", "2b", "1/3", "2/3", 0], ["I", "6c", 0.0226, 0.3364, 0.642], ["O", "6c", 0.0482, 0.2207, 0.8928], ["O", "6c", 0.127, 0.5498, 0.7894], ["O", "6c", 0.1915, 0.7128, 0.2283]], "relaxed_in": "r²SCAN", "starting_structure": "a measured one from the Crystallography Open Database"}, "ground_state": {"method": "r²SCAN", "program": "our DFT code", "energy_above_hull_meV_per_atom": 0, "magnetic_order": "none"}, "notes_on_the_results": {"notes": ["Charges from +4 to −2 were calculated, in a supercell of 78 atoms whose images lie 10.6 Å apart. There, at one mean-value k-point, away from Γ, VASP relaxed 28 defect structures with PBEsol, and then, with r²SCAN, the best at each charge that the defect held. A relaxation stops, often at its first step in the second functional, once it is predicted to gain under 4 meV more in the first or 8 meV in the second, and that gain is counted. One that runs out of steps may have up to 50 meV left. The size correction (after Kumagai and Oba) uses a static permittivity of 6.7 to 8.8 by axis. Of three sites it is on the one that is lowest at a charge of −2, by 0.09 and 0.20 eV in PBEsol. Its other charges were started only there, and on another site its levels may differ.", "The defect's levels aren't settled, since at a charge of +4 and −2 the whole cell rearranged. Started from the same rearrangement, the perfect supercell gains nothing that matters in PBEsol, so the rearrangement is the defect's own, and reaches too far for this cell.", "The study goes on without counting those runs of the defect, so none of the numbers below is settled. As the Fermi level rises through the gap, the defect's charge goes from +4 to +2, then +1, then 0, then −2. (+4/+2) lies 1.20 eV above the valence-band top and 3.71 eV below the conduction-band bottom. It takes more than one electron at once (negative U), and there the charge +3 lies 0.32 eV higher. (+2/+1) lies 2.23 eV above the valence-band top and 2.67 eV below the conduction-band bottom. (+1/0) lies 2.27 eV above the valence-band top and 2.63 eV below the conduction-band bottom. (0/−2) isn't settled: at a charge of −1, the search for a trapped hole found only one that has at most a quarter of its orbital on any one atom, and whose depth this method can't give. Such a carrier can still be a small polaron that one atom shares with its neighbours. By r²SCAN or r²SCAN+rVV10, with the self-interaction taken out, most that we examined had over two thirds of their orbital on seven atoms. Whatever that state's energy, the charges 0 and −2 cross 4.06 eV above the valence-band top and 0.85 eV below the conduction-band bottom. The charge of 0 may not be stable at all, since the state at a charge of −1 may lie lower.", "At a charge of −2, it has 1 O at 1.36 Å and 1 Ga at 2.02 Å, where O had 1 I at 1.86 Å and 1 Ga at 1.98 Å (of which 1 I is now 2.09 Å away), and lies 1.3 Å off the site, and one O atom has moved 1.4 Å off its site. At a charge of 0, it has 1 O at 1.19 Å and 1 Ga at 2.09 Å, where O had 1 I at 1.86 Å and 1 Ga at 1.98 Å (of which 1 I is now 2.24 Å away), and lies 1.4 Å off the site, and one O atom has moved 0.9 Å off its site. At a charge of +1, with one unpaired electron and 53% of the atoms' spin on one I, it has 1 O at 1.16 Å, where O had 1 I at 1.86 Å and 1 Ga at 1.98 Å (of which 1 Ga is now 2.27 Å away and 1 I is now 2.52 Å away), and lies 1.4 Å off the site, and one I atom has moved 1.0 Å away from the defect's site. At a charge of +2, it has 1 O at 1.15 Å, where O had 1 I at 1.86 Å and 1 Ga at 1.98 Å (of which 1 Ga is now 2.62 Å away and 1 I is now 2.83 Å away), and lies 1.7 Å off the site, and one I atom has moved 1.3 Å away from the defect's site. At a charge of +4, it has 1 O at 1.14 Å, where O had 1 I at 1.86 Å and 1 Ga at 1.98 Å (of which 1 Ga is now 2.53 Å away and 1 I is now 3.06 Å away), and lies 1.6 Å off the site, and one I atom has moved 1.6 Å away from the defect's site.", "Formation energy, not settled: 8.16 eV with the Fermi level in mid-gap (1.26 eV at the valence-band top and 6.47 eV at the conduction-band bottom), with chemical potentials, counted from the elements at 0 K, of −4.09 eV for C and 0.00 eV for O, in equilibrium with solid Ga₂O₃ from the Materials Project and solid CO₂ from the Materials Project. By these energies the crystal can't form from I₂ and O₂ at 1000 K and 1 bar (−1.06 eV for I and −1.10 eV for O), so the growth that needs the least of those gases is taken, whether or not it is the best.", "At a charge of +1 the defect can capture an electron from the conduction-band bottom, which frees 2.63 eV. Its luminescence isn't settled, since its levels aren't, so these numbers are only for information. The atoms then move, by 6.7 amu^½ Å in mass-weighted distance, and give 1.06 eV to phonons, so the emission peaks at 1.58 eV. Of that relaxation, 0.24 eV is the correction for the cell's size, mostly for the ions' polarisation beyond it. The motion and its forces are only those within the cell. By the forces that set off that motion, the phonons' mean energy is 52 meV, and so the Huang–Rhys factor is 21. That makes the band 0.55 eV wide at half its height in the cold, and 0.63 eV at 300 K. The two states' parabolas cross 0.59 eV up, which is the classical barrier to capture without light. Any error in HSE06's gap passes into these energies.", "At a charge of +4 and −2 at least one starting structure didn't settle, or rearranged the whole cell, and is left out.", "These further numbers aren't settled. States at a charge of +4 and −2 aren't counted, since the whole cell rearranged. A state at a charge of −1 isn't counted, since a carrier might trap itself more deeply. If they are counted, then by r²SCAN's own states, at +4, +3, +2, +1, 0, −1 and −2, (+4/0) lies 2.44 eV above the valence-band top, the metastable (−1/−2) lies 1.81 eV below the conduction-band bottom and (0/−2) lies 1.37 eV below the conduction-band bottom. At a charge of −1 the search for a trapped hole found one that is bound by 3.91 eV, but only 19% of it lies on its leading atom. The distortion that traps the hole costs 0.78 eV, so that its light would peak at 0.22 eV.", "No charge more positive than +4 was calculated, though it may reach one, so a level may be missing, and the formation energy too high. Only the nearest neighbours are listed, so longer bonds may be left out."]}, "run_times": {"this_property": ["Our DFT code, r²SCAN single point (26 atoms, 45 k-points): 16 s on 4 vCPUs (AMD EPYC).", "Our DFT code, HSE06 single point with band energies (26 atoms, 16 k-points, bands at 2 k-points): 63 s on 16 vCPUs (AMD EPYC).", "Our DFT code, r²SCAN single point with band energies (26 atoms, 96 k-points, bands at 4 k-points): 23 s on 4 vCPUs (AMD EPYC).", "Our DFT code, r²SCAN DFPT Γ-point phonons, permittivity and Born charges with their ground state (26 atoms, 45 k-points, further k-points of its own for the field's response): 76 s on 16 vCPUs (AMD EPYC).", "pydefect, finite-size charge corrections, 36 runs: 2 to 4 s each on 4 vCPUs (AMD EPYC), summing to 94 s.", "Its runs, timed or not, include those on the perfect crystal, and any on an element, but not those behind its hull of competing phases."]}}